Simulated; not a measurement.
{"formula": "Ba3Mg3Al8", "space_group": "Immm", "property": "orbital make-up of the electronic states", "method": {"name": "r²SCAN, with Löwdin's projections of the states", "program": "our DFT code", "known_error": "In our tests on 61 crystals, our DFT code and VASP agreed within 0.05 eV on a centre and 1 point on a share nine times in ten, but another choice of orbitals often changes a share by 10 to 60% of itself, and typically moves a centre by 0.1 eV, or by 0.3 for an early metal's d and 0.7 for a metal's p."}, "notes": ["Our DFT code projects the states on free atoms' orbitals, made orthogonal by Löwdin's method, and our own script averages over energy, so counts and shares are approximate.", "A shell's centre is the mean energy of the middle 80% of its filled states, over all its element's atoms, and its marks are the means around their 10% and 90% points. Its count includes its share of the bonds, so a formally empty shell has one too.", "Energies are from the Fermi level, and states are counted down to −17 eV. A shell may have gaps between its marks, so its centre is a mean and needn't be a level. Weight in a distant band can pull a mark far out, and the centre too.", "Densities of states are of both spins, and are converged to about 5%, except beside narrow peaks and in dips. Those at the Fermi level are averaged over about 0.1 eV, so beside a steep edge they take in its tail.", "The rest of the states lies in shells that aren't named, such as most elements' outer s, or in no orbital, as between the atoms. Most metals' empty p shells aren't projected on, so their neighbours' counts and shares take in part of that weight.", "The empty d shell of Ba is projected on for the shares, and not for the counts.", "The d shell of Ba is wide enough to take in part of the neighbours' states, so its weight at the Fermi level can be too high.", "These states are calculated without spin–orbit coupling, which would split Ba 5p."], "structure": {"cell": {"a": 4.714, "b": 10.463, "c": 14.448}, "sites": [["Ba", "2a", 0, 0, 0], ["Ba", "4i", 0, 0, 0.3048], ["Mg", "2d", 0.5, 0, 0.5], ["Mg", "4h", 0, 0.2066, 0.5], ["Al", "8l", 0, 0.2679, 0.1545], ["Al", "8l", 0, 0.3664, 0.3352]], "relaxed_in": "r²SCAN", "starting_structure": "a calculated one from the Alexandria database"}, "values": {"filled_shells": {"Ba 5p": {"electrons_per_atom": 5.9, "centre_eV": -13.45, "lower_mark_eV": -13.7, "upper_mark_eV": -12.3}, "Al 3p": {"electrons_per_atom": 2.6, "centre_eV": -2.32, "lower_mark_eV": -6.4, "upper_mark_eV": -0.6}}, "states_at_the_fermi_level_per_eV_per_atom": 0.24, "mean_states_per_eV_per_atom_in_ranges_from_the_fermi_level": {"−1.5 to 0 eV": 0.54, "−0.3 to 0 eV": 0.29, "0 to 0.3 eV": 0.27, "0 to 1.5 eV": 0.39}, "shares_at_the_fermi_level_percent": {"Al 3p": 56, "Ba 5d": 27, "the rest": 17}, "states_at_the_fermi_level_per_eV_per_atom_of_its_element": {"Ba 5d": 0.3, "Al 3p": 0.23}}, "ground_state": {"method": "r²SCAN", "program": "our DFT code", "energy_above_hull_meV_per_atom": 40, "magnetic_order": "none"}, "notes_on_the_results": {"notes": ["Within 1.5 eV of the Fermi level the density of states, per eV and atom and averaged over about 0.1 eV, is highest (0.79) at −0.95 eV. It stays above half of that from −2.12 to −0.33 eV, which reaches beyond those 1.5 eV. Within 1.5 eV of the Fermi level it is lowest (0.24) at the Fermi level."]}, "run_times": {"this_property": ["Our DFT code, r²SCAN single point with density of states, 2 runs (14 atoms, 8×8×8 k-mesh, 15×15×15 k-mesh for the density of states): 60 to 70 s each on 16 vCPUs (AMD EPYC).", "Of these, the runs added for the analysis of the shells (methods run: r²SCAN) used 16 vCPU-minutes.", "Of these, the runs added for the analysis of the Fermi level (methods run: r²SCAN) used 19 vCPU-minutes.", "A calculation may also rest on runs that weren't added for it."]}}